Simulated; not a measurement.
{"formula": "CrF5", "space_group": "Pnma", "property": "refractive index and optical absorption", "method": {"name": "r²SCAN+U+rVV10 by independent particles, moved to HSE06's gap, without excitons, local fields, phonons or spin–orbit coupling", "program": "dft", "known_error": "We have no test on magnets, and in our tests on 54 other crystals with direct gaps over 1.2 eV, it missed the refractive index measured below the gap by 3% on average."}, "notes": ["The onsets share the error of HSE06's gap. In our tests on 44 magnetic insulators of 3d metals, HSE06 missed the measured gap, mostly an edge of absorption, by 0.7 eV on average, and was usually too wide.", "Coordinates of k are in the reciprocal axes of the conventional cell.", "The remaining notes are on the crystal's structure and ground state.", "In our tests on five chlorides and bromides, the gap in r²SCAN with a U was up to 1.5 eV too narrow. We have tested no fluoride, whose gap may be several eV too narrow.", "r²SCAN+U+rVV10 can choose the wrong magnetic order, or give one to a crystal that really has none."], "caution": "Some of these results are doubtful; see the notes after them.", "structure": {"cell": {"a": 5.31, "b": 7.984, "c": 7.598}, "sites": [["Cr", "4c", 0.2636, 0.25, 0.077], ["F", "4c", 0.0854, 0.25, 0.3012], ["F", "4c", 0.4272, 0.25, 0.8843], ["F", "4c", 0.4816, 0.25, 0.53], ["F", "8d", 0.2242, 0.5401, 0.614]], "relaxed_in": "r²SCAN+U+rVV10 (U = 1 eV on Cr)", "starting_structure": "a guess, made by putting other elements into another crystal's structure, and relaxing or resizing it with learned potentials"}, "values": {"refractive_index_at_long_wavelengths": 1.73, "electronic_permittivity": 2.99, "refractive_index_at_589_nm": 1.78, "refractive_index_at_589_nm_by_polarisation": {"along a": 1.72, "along b": 1.89, "along c": 1.71}, "birefringence_at_long_wavelengths": 0.158, "birefringence_at_589_nm": 0.176, "abbe_number": 22, "onset_of_direct_absorption_at_1_per_μm_eV": 4.42, "onset_above_band_gap_eV": 1.34, "onset_of_direct_absorption_at_10_per_μm_eV": 5.04, "direct_absorption_at_589_nm_per_μm": 0, "efficiency_of_an_ideal_solar_cell_0.5_μm_thick_by_direct_absorption_percent": 0.5}, "ground_state": {"method": "r²SCAN+U+rVV10", "program": "dft", "energy_above_hull_meV_per_atom": 15, "magnetic_order": "antiferromagnetic", "kind_of_order_is_decided_in_this_method": false}, "notes_on_the_results": {"notes": ["Every transition is moved up by 2.03 eV, which makes the least direct gap 3.10 eV, as in HSE06. That is also its band gap, to within 0.02 eV.", "The transition across r²SCAN+U+rVV10's least direct gap, at the zone-boundary point k = (0.5, 0, 0), is forbidden or nearly so: its Kane energy 2|p|²/m is under 0.01 eV. No transition at that point up to 3.0 eV higher has a mean Kane energy of 1 eV.", "Direct absorption that is under 1 per μm, but can still matter in a thick piece, begins at the least direct gap of 3.10 eV.", "Some polarisation reaches 1 per μm at 3.43 eV, but from 3.63 to 4.41 eV none does, and only at 4.47 eV do they all. By axis, it is first reached at 4.42 eV along a, 3.43 eV along b and 4.43 eV along c. In between, the strongest absorption falls back to 0.00 per μm, at 3.80 eV.", "Up to 10 eV, the mean ε₂, smoothed by 0.1 eV, has 5 peaks, of which the lowest in energy and the most prominent are 4.7 at 5.5 eV, 4.2 at 6.4 eV, 3.6 at 8.1 eV and 4.2 at 9.3 eV.", "Sunlight (AM1.5G) offers 1.4 mA/cm² above the band gap of 3.09 eV, of which a film 500 nm thick on a mirror, with no reflection at its front, absorbs 0.2. With only the radiative loss of a perfect absorber with that gap, a film's efficiency would be 0.5%. That is as uncertain as the absorption near the edge.", "The shift exceeds the gap that it corrects, so the strength of the absorption near the edge is uncertain. Where that absorption is strong, the index is uncertain too, even at long wavelengths. In a magnet one shift for all transitions is crude, and those within an ion's own shell, which colour many such crystals, are missing. Local fields would lower the index and the absorption most for light polarised perpendicular to its chains.", "A weaker band lies below the main absorption, and the onset at 1 per μm may be either's.", "The remaining notes are on the crystal's structure and ground state.", "The crystal lies 15 meV per atom above another structure of this formula, one from the Materials Project in space group Pbcm.", "The magnetic order is undecided, since the lowest states are too close to rank with confidence.", "The gap depends on the order: in r²SCAN+U+rVV10 and on the same k-points, another state, with a net moment of 0.5 μB per formula unit, has a gap that is 0.07 eV narrower."]}, "run_times": {"this_property": ["HSE06 single point with band energies (24 atoms, 36 k-points, bands at 6 k-points, spin-polarised): 69 s on 16 vCPUs (Intel Xeon).", "r²SCAN+U+rVV10 single point with independent-particle optics (24 atoms, 128 k-points, 188 bands, k·p interpolation between the k-points, spin-polarised): 2.9 min on 16 vCPUs (Intel Xeon).", "r²SCAN+U+rVV10 single point with independent-particle optics (24 atoms, 128 k-points, 1 k-point for the optics, 51 empty bands, spin-polarised): 56 s on 16 vCPUs (AMD EPYC).", "Together these used 79 vCPU-minutes."]}}